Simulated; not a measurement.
{"material": "Sr(001) on ZrO₂(001) (baddeleyite structure)", "family": "metal films on ceramics with which they would react", "design": {"metal": "Sr(001)", "substrate": "ZrO2(001)"}, "interface": "Sr(001) on ZrO₂(001) (baddeleyite structure)", "metal_structure": "fcc", "model": "A clean film on a clean face, at 0 K. It is strained to a common cell with at least six of its atoms to a layer, and never to a smaller one or a multiple of that, even where the two lattices match, so it usually meets the face at many different sites. The work of adhesion is the work to part them, or twice the metal's surface energy if that is less. The contact angle follows from it by the Young–Dupré equation.", "method": "r²SCAN+rVV10 with PAW at 450 eV, in the DFT code. The learned potential PET-MAD searched for the face's reconstruction and the film's placing, and DFT relaxed the lowest that it found, with the ceramic's lower half held and the film's outer layers rigid. There is no dipole correction. Each material's crystal and surface energy, and an insulator's band edges, were calculated once beforehand, and aren't among this design's timed runs.", "check_against_measurements": {"summary": "This method failed its check. On 45 pairs that would react, changes in the work of adhesion were 1.3 J/m² from those of liquid drops, mostly read at second hand, where 0.45 was allowed and predicting none gives 0.94. Under half of the large changes had the right sign. The drops' works were divided by 0.78, for temperature. A real drop lies on the products of its reaction, while this film lies on the unreacted crystal. The angle was not scored, and the height and any barrier are unchecked.", "properties": {}}, "known_limit": "The work to part is the strained film's, while the metal's surface energy is the unstrained one. The contact angle, the cap on the work of adhesion and any interface energy therefore mix the two, and may be biased where the strain changes the film's area by over 5%, as it does in this cell. The size of that bias wasn't calculated.", "warnings": ["A barrier below about 1 eV may be no barrier at all, since r²SCAN's Fermi level stops near its own conduction edge, which lies up to 0.8 eV below HSE06's."], "caution": "Some of these results are doubtful; see the notes after them.", "work_of_adhesion_J_per_m2": 0.84, "work_to_part_J_per_m2": 1.36, "work_to_part_before_sides_relax_J_per_m2": 1.85, "work_to_part_by_PET_MAD_J_per_m2": 1.34, "given_back_as_sides_relax_J_per_m2": {"film": 0.19, "ceramic": 0.29}, "contact_angle_degrees": 0, "metal_surface_energy_J_per_m2": 0.42, "ceramic_surface_energy_mean_of_both_faces_J_per_m2": 1.85, "first_layer_above_highest_ceramic_atom_angstrom": 1.58, "first_layer_to_nearest_ceramic_atom": {"Sr–O": {"least_angstrom": 2.32, "mean_angstrom": 2.42, "film_atoms": 8, "film_atoms_near_the_least": 8, "near_means_within_angstrom": 0.35}, "Sr–Zr": {"least_angstrom": 3.49, "mean_angstrom": 3.57, "film_atoms": 8, "film_atoms_near_the_least": 8, "near_means_within_angstrom": 0.35}}, "in_the_top_angstrom_of_a_cell_of_the_bare_face": "2 O and 1 Zr", "area_angstrom2": 134.2, "film_principal_strains": [-0.0356, -0.0543], "angle_as_laid_between_film_shortest_in_plane_bond_and_face_shortest_repeat_degrees": 18.8, "k_mesh": [2, 2, 1], "electron_barrier_with_HSE06_edges_eV": 0.62, "ceramic_HSE06_gap_on_its_mesh_eV": 5.23, "barrier_range_over_the_middle_atoms_eV": 0.52, "barrier_definition": "The bulk's HSE06 conduction edge, lined up on the electrostatic potential at the slab's middle atoms, less the slab's r²SCAN+rVV10 Fermi level. The range is the span of those atoms' line-ups. That span is between single sites of a thin, relaxed slab, and isn't the mean's error. In 173 test designs the innermost atoms alone moved the mean by at most about 0.25 eV.", "bulk_HSE06_and_r2SCAN_edges_seconds_on_16_CPUs": 103, "crystals": ["ZrO₂ is indexed in P21/c, with a = 5.131 Å, b = 5.232 Å, c = 5.290 Å, β = 99.2°, as DFT relaxed it."], "structure_relaxed_by_PET_MAD": {"cell_angstrom": [[-10.261, 5.232, 0.0], [-5.131, -10.465, 0.0], [0.0, 0.0, 32.527]], "elements": ["O", "O", "O", "O", "O", "O", "O", "O", "O", "O", "Zr", "Zr", "Zr", "Zr", "Zr", "Zr", "Zr", "Zr", "Zr", "Zr", "O", "O", "O", "O", "O", "O", "O", "O", "O", "O", "O", "O", "O", "O", "O", "O", "O", "O", "O", "O", "Zr", "Zr", "Zr", "Zr", "Zr", "Zr", "Zr", "Zr", "Zr", "Zr", "O", "O", "O", "O", "O", "O", "O", "O", "O", "O", "O", "O", "O", "O", "O", "O", "O", "O", "O", "O", "Zr", "Zr", "Zr", "Zr", "Zr", "Zr", "Zr", "Zr", "Zr", "Zr", "O", "O", "O", "O", "O", "O", "O", "O", "O", "O", "O", "O", "O", "O", "O", "O", "O", "O", "O", "O", "Zr", "Zr", "Zr", "Zr", "Zr", "Zr", "Zr", "Zr", "Zr", "Zr", "O", "O", "O", "O", "O", "O", "O", "O", "O", "O", "Sr", "Sr", "Sr", "Sr", "Sr", "Sr", "Sr", "Sr", "Sr", "Sr", "Sr", "Sr", "Sr", "Sr", "Sr", "Sr", "Sr", "Sr", "Sr", "Sr", "Sr", "Sr", "Sr", "Sr", "Sr", "Sr", "Sr", "Sr", "Sr", "Sr", "Sr", "Sr"], "positions_angstrom": [[-8.759, -3.71, 5.5], [-8.759, 1.522, 5.5], [-3.629, -3.71, 5.5], [-3.629, 1.522, 5.5], [-13.89, -3.71, 5.5], [-6.431, -1.037, 5.853], [-11.561, -6.269, 5.853], [-1.3, -1.037, 5.853], [-6.431, -6.269, 5.853], [-11.561, -1.037, 5.853], [-9.981, -4.991, 6.418], [-9.981, 0.241, 6.418], [-4.851, -4.991, 6.418], [-4.851, 0.241, 6.418], [-15.112, -4.991, 6.418], [-7.605, -2.447, 6.655], [-7.605, 2.786, 6.655], [-2.474, -2.447, 6.655], [-7.605, -7.679, 6.655], [-12.736, -2.447, 6.655], [-6.096, -3.681, 7.164], [-6.096, 1.551, 7.164], [-11.226, 1.551, 7.164], [-6.096, -8.914, 7.164], [-11.226, -3.681, 7.164], [-9.188, -1.32, 7.59], [-9.188, 3.913, 7.59], [-4.058, -1.32, 7.59], [-9.188, -6.552, 7.59], [-4.058, -6.552, 7.59], [-8.831, -4.009, 8.071], [-8.831, 1.223, 8.071], [-3.7, -4.009, 8.071], [-3.7, 1.223, 8.071], [-13.962, -4.009, 8.071], [-6.849, -1.682, 8.598], [-11.979, -6.915, 8.598], [-1.718, -1.682, 8.598], [-6.849, -6.915, 8.598], [-11.979, -1.682, 8.598], [-5.176, -2.839, 9.004], [-5.176, 2.394, 9.004], [-10.307, 2.394, 9.004], [-5.176, -8.071, 9.004], [-10.307, -2.839, 9.004], [-8.047, -0.236, 9.369], [-13.178, -5.468, 9.369], [-2.917, -0.236, 9.369], [-8.047, -5.468, 9.369], [-2.917, -5.468, 9.369], [-6.39, -4.288, 9.763], [-6.39, 0.945, 9.763], [-11.52, 0.945, 9.763], [-6.39, -9.52, 9.763], [-11.52, -4.288, 9.763], [-9.638, -1.351, 10.402], [-9.638, 3.881, 10.402], [-4.507, -1.351, 10.402], [-9.638, -6.583, 10.402], [-4.507, -6.583, 10.402], [-9.168, -3.894, 10.715], [-9.174, 1.338, 10.74], [-4.048, -3.899, 10.711], [-4.044, 1.336, 10.732], [-14.3, -3.895, 10.728], [-7.263, -0.97, 11.28], [-12.406, -6.188, 11.292], [-2.137, -0.956, 11.276], [-7.269, -6.186, 11.283], [-12.407, -0.964, 11.329], [-5.617, -5.004, 11.64], [-5.62, 0.224, 11.647], [-10.736, 0.209, 11.645], [-0.491, 0.226, 11.638], [-10.742, -5.001, 11.636], [-8.484, -2.403, 12.037], [-8.507, 2.853, 12.042], [-3.388, -2.385, 12.015], [-8.495, -7.62, 12.029], [-13.625, -2.421, 12.045], [-6.855, -3.617, 12.534], [-6.86, 1.641, 12.481], [-11.982, 1.627, 12.459], [-6.82, -8.789, 12.449], [-11.967, -3.579, 12.504], [-10.0, -1.271, 12.994], [-10.034, 3.97, 13.015], [-4.882, -1.244, 12.994], [-10.009, -6.487, 12.97], [-4.836, -6.477, 12.996], [-9.586, -3.927, 13.353], [-9.603, 1.317, 13.441], [-4.471, -3.881, 13.359], [-4.462, 1.35, 13.408], [-14.709, -3.93, 13.397], [-7.571, -1.578, 13.984], [-7.64, 3.643, 13.991], [-2.488, -1.596, 13.907], [-7.578, -6.794, 14.007], [-12.769, -1.681, 14.223], [-6.025, -2.84, 14.392], [-6.054, 2.442, 14.304], [-11.194, 2.432, 14.275], [-5.996, -8.024, 14.304], [-11.121, -2.844, 14.35], [-8.81, -0.196, 14.628], [-14.036, -5.421, 14.674], [-3.659, -0.15, 14.571], [-8.883, -5.398, 14.598], [-3.71, -5.333, 14.583], [-7.386, -4.141, 15.384], [-7.21, 1.063, 15.327], [-2.188, -4.076, 15.274], [-2.032, 0.983, 15.148], [-12.423, -4.252, 15.358], [-4.93, -1.519, 15.617], [-10.15, -6.752, 15.536], [-10.191, 3.654, 15.667], [-4.991, -6.724, 15.622], [-10.046, -1.553, 15.551], [-13.672, 2.265, 17.115], [-9.314, 2.266, 17.461], [-16.623, -4.905, 17.301], [-13.506, -2.621, 16.941], [-8.859, -2.566, 17.309], [-16.2, 5.313, 17.205], [-11.239, -5.598, 17.242], [-16.625, -0.272, 17.188], [-16.093, 2.122, 20.687], [-12.353, 3.705, 20.891], [-19.254, -2.933, 20.468], [-15.298, -2.013, 20.826], [-11.594, -0.351, 20.424], [-7.613, 0.588, 20.922], [-13.557, -5.697, 20.706], [-9.784, -4.145, 20.932], [-13.811, 0.864, 23.994], [-9.963, 2.173, 23.994], [-16.376, -4.368, 23.994], [-12.528, -3.06, 23.994], [-8.68, -1.752, 23.994], [-15.094, 4.789, 23.994], [-11.246, -6.984, 23.994], [-17.659, -0.444, 23.994], [-16.376, 2.173, 27.027], [-12.528, 3.481, 27.027], [-18.942, -3.06, 27.027], [-15.094, -1.752, 27.027], [-11.246, -0.444, 27.027], [-7.398, 0.864, 27.027], [-13.811, -5.676, 27.027], [-9.963, -4.368, 27.027]]}, "structure_relaxed_by_DFT": {"cell_angstrom": [[-10.261, 5.232, 0.0], [-5.131, -10.465, 0.0], [0.0, 0.0, 32.527]], "elements": ["O", "O", "O", "O", "O", "O", "O", "O", "O", "O", "Zr", "Zr", "Zr", "Zr", "Zr", "Zr", "Zr", "Zr", "Zr", "Zr", "O", "O", "O", "O", "O", "O", "O", "O", "O", "O", "O", "O", "O", "O", "O", "O", "O", "O", "O", "O", "Zr", "Zr", "Zr", "Zr", "Zr", "Zr", "Zr", "Zr", "Zr", "Zr", "O", "O", "O", "O", "O", "O", "O", "O", "O", "O", "O", "O", "O", "O", "O", "O", "O", "O", "O", "O", "Zr", "Zr", "Zr", "Zr", "Zr", "Zr", "Zr", "Zr", "Zr", "Zr", "O", "O", "O", "O", "O", "O", "O", "O", "O", "O", "O", "O", "O", "O", "O", "O", "O", "O", "O", "O", "Zr", "Zr", "Zr", "Zr", "Zr", "Zr", "Zr", "Zr", "Zr", "Zr", "O", "O", "O", "O", "O", "O", "O", "O", "O", "O", "Sr", "Sr", "Sr", "Sr", "Sr", "Sr", "Sr", "Sr", "Sr", "Sr", "Sr", "Sr", "Sr", "Sr", "Sr", "Sr", "Sr", "Sr", "Sr", "Sr", "Sr", "Sr", "Sr", "Sr", "Sr", "Sr", "Sr", "Sr", "Sr", "Sr", "Sr", "Sr"], "positions_angstrom": [[-8.759, -3.71, 5.5], [-8.759, 1.522, 5.5], [-3.629, -3.71, 5.5], [-3.629, 1.522, 5.5], [-13.89, -3.71, 5.5], [-6.431, -1.037, 5.853], [-11.561, -6.269, 5.853], [-1.3, -1.037, 5.853], [-6.431, -6.269, 5.853], [-11.561, -1.037, 5.853], [-9.981, -4.991, 6.418], [-9.981, 0.241, 6.418], [-4.851, -4.991, 6.418], [-4.851, 0.241, 6.418], [-15.112, -4.991, 6.418], [-7.605, -2.447, 6.655], [-7.605, 2.786, 6.655], [-2.474, -2.447, 6.655], [-7.605, -7.679, 6.655], [-12.736, -2.447, 6.655], [-6.096, -3.681, 7.164], [-6.096, 1.551, 7.164], [-11.226, 1.551, 7.164], [-6.096, -8.914, 7.164], [-11.226, -3.681, 7.164], [-9.188, -1.32, 7.59], [-9.188, 3.913, 7.59], [-4.058, -1.32, 7.59], [-9.188, -6.552, 7.59], [-4.058, -6.552, 7.59], [-8.831, -4.009, 8.071], [-8.831, 1.223, 8.071], [-3.7, -4.009, 8.071], [-3.7, 1.223, 8.071], [-13.962, -4.009, 8.071], [-6.849, -1.682, 8.598], [-11.979, -6.915, 8.598], [-1.718, -1.682, 8.598], [-6.849, -6.915, 8.598], [-11.979, -1.682, 8.598], [-5.176, -2.839, 9.004], [-5.176, 2.394, 9.004], [-10.307, 2.394, 9.004], [-5.176, -8.071, 9.004], [-10.307, -2.839, 9.004], [-8.047, -0.236, 9.369], [-13.178, -5.468, 9.369], [-2.917, -0.236, 9.369], [-8.047, -5.468, 9.369], [-2.917, -5.468, 9.369], [-6.39, -4.288, 9.763], [-6.39, 0.945, 9.763], [-11.52, 0.945, 9.763], [-6.39, -9.52, 9.763], [-11.52, -4.288, 9.763], [-9.638, -1.351, 10.402], [-9.638, 3.881, 10.402], [-4.507, -1.351, 10.402], [-9.638, -6.583, 10.402], [-4.507, -6.583, 10.402], [-9.17, -3.888, 10.683], [-9.181, 1.342, 10.704], [-4.052, -3.894, 10.674], [-4.046, 1.34, 10.703], [-14.303, -3.889, 10.697], [-7.262, -0.969, 11.254], [-12.407, -6.19, 11.26], [-2.134, -0.961, 11.243], [-7.27, -6.19, 11.258], [-12.402, -0.965, 11.28], [-5.613, -5.009, 11.65], [-5.613, 0.225, 11.663], [-10.728, 0.204, 11.66], [-0.475, 0.223, 11.656], [-10.734, -5.009, 11.642], [-8.468, -2.402, 12.061], [-8.502, 2.854, 12.058], [-3.377, -2.386, 12.02], [-8.474, -7.624, 12.062], [-13.602, -2.411, 12.072], [-6.856, -3.634, 12.507], [-6.865, 1.639, 12.437], [-11.993, 1.607, 12.438], [-6.823, -8.814, 12.432], [-11.966, -3.602, 12.461], [-9.998, -1.271, 12.969], [-10.051, 3.964, 12.999], [-4.884, -1.25, 12.966], [-10.02, -6.488, 12.955], [-4.864, -6.474, 12.979], [-9.595, -3.943, 13.327], [-9.609, 1.294, 13.407], [-4.475, -3.898, 13.318], [-4.479, 1.323, 13.376], [-14.714, -3.953, 13.357], [-7.598, -1.609, 13.961], [-7.658, 3.627, 13.949], [-2.49, -1.602, 13.87], [-7.608, -6.85, 13.976], [-12.781, -1.689, 14.072], [-6.016, -2.874, 14.413], [-6.067, 2.433, 14.307], [-11.198, 2.402, 14.292], [-5.979, -8.065, 14.329], [-11.129, -2.88, 14.357], [-8.825, -0.214, 14.632], [-14.061, -5.427, 14.69], [-3.673, -0.172, 14.563], [-8.902, -5.42, 14.593], [-3.733, -5.345, 14.559], [-7.397, -4.185, 15.32], [-7.146, 0.997, 15.27], [-2.209, -4.099, 15.268], [-2.069, 0.979, 15.154], [-12.442, -4.23, 15.314], [-4.928, -1.497, 15.592], [-10.156, -6.792, 15.542], [-10.226, 3.628, 15.651], [-4.954, -6.729, 15.617], [-10.097, -1.56, 15.539], [-13.714, 2.244, 17.117], [-9.404, 2.268, 17.484], [-16.608, -4.898, 17.312], [-13.509, -2.676, 16.97], [-8.934, -2.534, 17.343], [-16.203, 5.301, 17.226], [-11.254, -5.687, 17.265], [-16.639, -0.251, 17.145], [-16.234, 2.162, 20.705], [-12.455, 3.661, 20.846], [-19.199, -2.957, 20.433], [-15.3, -1.902, 20.825], [-11.574, -0.371, 20.45], [-7.614, 0.718, 20.894], [-13.692, -5.646, 20.663], [-9.884, -4.198, 20.909], [-13.848, 0.875, 23.964], [-10.0, 2.184, 23.964], [-16.414, -4.357, 23.964], [-12.566, -3.049, 23.964], [-8.718, -1.741, 23.964], [-15.131, 4.8, 23.964], [-11.283, -6.973, 23.964], [-17.696, -0.433, 23.964], [-16.414, 2.184, 26.996], [-12.566, 3.492, 26.996], [-18.979, -3.049, 26.996], [-15.131, -1.741, 26.996], [-11.283, -0.433, 26.996], [-7.435, 0.875, 26.996], [-13.848, -5.665, 26.996], [-10.0, -4.357, 26.996]]}, "work_of_adhesion_is_capped": "The calculated work to part is larger than the metal's own work of cohesion, so the work of adhesion is the latter. The work to part is the interface's, and a margin of under about 0.1 J/m² doesn't settle which would break first.", "notes_on_the_results": {"warnings": ["The first layer's atoms have moved sideways against one another by 1.0 Å in rms, so that layer has turned or rearranged under the rest of the film, and the results are for that structure. In PET-MAD this placing takes 1.34 J/m² to part, against a median of 1.33 for all 16.", "By PET-MAD's energies of known phases, these two would react, by 0.21 eV an atom. This is their contact before any new phase has grown."]}, "run_times": ["search of a film's placings with PET-MAD (152 atoms): 241 s on 16 vCPUs (AMD EPYC).", "r²SCAN+rVV10 relaxation of a slab, 5 runs (32 to 152 atoms): 27 to 576 s each on 16 vCPUs (Intel Xeon).", "r²SCAN+rVV10 levels of a slab (152 atoms): 109 s on 16 vCPUs (Intel Xeon)."]}